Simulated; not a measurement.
{"formula": "Ba3Fe2Ga2Al2O12", "space_group": "P2_1", "property": "refractive index and optical absorption", "method": {"name": "r²SCAN+U by independent particles, moved to HSE06's gap, without excitons, local fields, phonons or spin–orbit coupling", "program": "dft", "known_error": "We have no test on magnets, and in our tests on 54 other crystals with direct gaps over 1.2 eV, it missed the refractive index measured below the gap by 3% on average."}, "notes": ["In a magnet one shift for all transitions is crude, and those within an ion's own shell, which colour many such crystals, are missing.", "The onsets share the error of HSE06's gap. In our tests on 44 magnetic insulators of 3d metals, HSE06 missed the measured gap, mostly an edge of absorption, by 0.7 eV on average, and was usually too wide.", "The remaining notes are on the crystal's structure and ground state.", "In our tests on oxides, the gap in r²SCAN with a U missed measured ones by 0.5 eV on average, and was about as often too wide as too narrow.", "r²SCAN+U can choose the wrong magnetic order, or give one to a crystal that really has none."], "caution": "The crystal's structure or ground state is in some doubt; see the notes after the results.", "structure": {"cell": {"a": 9.274, "b": 8.824, "c": 9.251, "beta": 119.59}, "sites": [["Ba", "2a", 0.0004, 0.0139, 0.0009], ["Ba", "2a", 0.3315, 0.9879, 0.6595], ["Ba", "2a", 0.3364, 0.5, 0.672], ["Fe", "2a", 0.3403, 0.199, 0.0146], ["Fe", "2a", 0.3303, 0.6936, 0.3422], ["Ga", "2a", 0.0159, 0.304, 0.6768], ["Ga", "2a", 0.3261, 0.7979, 0.006], ["Al", "2a", 0.0106, 0.6948, 0.6728], ["Al", "2a", 0.3127, 0.301, 0.333], ["O", "2a", 0.0749, 0.5051, 0.7163], ["O", "2a", 0.0907, 0.763, 0.5471], ["O", "2a", 0.1018, 0.781, 0.87], ["O", "2a", 0.118, 0.7799, 0.2304], ["O", "2a", 0.2061, 0.2007, 0.4154], ["O", "2a", 0.218, 0.2077, 0.7821], ["O", "2a", 0.2282, 0.283, 0.1163], ["O", "2a", 0.3534, 0.9959, 0.0789], ["O", "2a", 0.2838, 0.4923, 0.3654], ["O", "2a", 0.422, 0.6903, 0.2015], ["O", "2a", 0.4366, 0.7604, 0.8904], ["O", "2a", 0.4729, 0.7591, 0.5611]], "relaxed_in": "r²SCAN+U (U = 2.5 eV on Fe)", "starting_structure": "a calculated one from the Materials Project"}, "values": {"refractive_index_at_long_wavelengths": 1.76, "electronic_permittivity": 3.11, "refractive_index_at_589_nm": 1.79, "refractive_index_at_589_nm_by_polarisation": {"along b": 1.78, "at 11° from c": 1.8, "at 40° from a": 1.8}, "birefringence_at_long_wavelengths": 0.018, "birefringence_at_589_nm": 0.018, "abbe_number": 36, "onset_of_direct_absorption_at_1_per_μm_eV": 4.76, "onset_above_band_gap_eV": 0.02, "onset_of_direct_absorption_at_10_per_μm_eV": 5.28, "direct_absorption_at_589_nm_per_μm": 0, "efficiency_of_an_ideal_solar_cell_0.5_μm_thick_by_direct_absorption_percent": 0.0}, "ground_state": {"method": "r²SCAN+U", "program": "dft", "energy_above_hull_meV_per_atom": 32, "magnetic_order": "antiferromagnetic"}, "notes_on_the_results": {"notes": ["Every transition is moved up by 1.15 eV, which makes the least direct gap 4.74 eV, as in HSE06. That is also its band gap.", "The transition across r²SCAN+U's least direct gap, at Γ, is weak: its Kane energy 2|p|²/m is 0.01 eV, as a mean over polarisations. Several states lie at each end, and the Kane energy is summed over those at one end. The first transition at that point whose mean Kane energy is 1 eV or more lies 2.87 eV higher.", "The polarisations' onsets lie close together: their spread, from where one reaches 1 per μm to where all do, is 0.05 eV.", "Up to 12 eV, the mean ε₂, smoothed by 0.1 eV, has peaks of 2.0 at 6.6 eV and 3.1 at 8.7 eV.", "The remaining notes are on the crystal's structure and ground state.", "The crystal's relaxation moved far from the starting structure."]}, "run_times": {"this_property": ["HSE06 single point with band energies (42 atoms, 8 k-points, bands at 4 k-points, spin-polarised): 83 s on 32 vCPUs (AMD EPYC).", "r²SCAN+U single point with independent-particle optics (42 atoms, 64 k-points, 351 bands, k·p interpolation between the k-points, spin-polarised): 12 min on 16 vCPUs (AMD EPYC).", "r²SCAN+U single point with independent-particle optics (42 atoms, 64 k-points, 1 k-point for the optics, 126 empty bands, spin-polarised): 6.1 min on 16 vCPUs (AMD EPYC).", "Together these used 5.6 vCPU-hours."]}}